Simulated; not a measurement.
{"formula": "ScPd6Ga", "space_group": "Cmmm", "property": "optical response and colour of a metal", "method": {"name": "r²SCAN", "program": "dft", "known_error": "In our tests on 21 metals, its reflectance near 633 nm missed the measured one by 4 percentage points in the median, but by 19 to 28 in copper, TiN and AuAl₂, and in an earlier test by 38 in VN."}, "notes": ["The spectrum is that of independent particles, without local fields or spin–orbit coupling. The free electrons' damping isn't calculated, but taken as 0.1 eV. The transitions between bands are smeared by 0.1 eV, and their lifetimes, which would smooth peaks and dips, are left out.", "A reflectance is a flat surface's at normal incidence, and the colour is that of its mirror reflection in daylight. They and ε are means over polarisations. The film is free-standing and has that mean ε, and the sunlight is AM1.5G. The sphere is far smaller than the wavelength, and a value for a range is a mean over photon energy.", "The lowest plasmon is taken as the first energy at which ε₁ rises through zero with an ε₂ under 2, or under 5 if that zero is sharp. The strongest peak of energy loss can lie far higher. Over 8 eV ε₁ often grazes zero, so the plasmon can be many eV wide, and another zero could have counted. Its energy hasn't been tested against measurement."], "values": {"unscreened_plasma_energy_of_free_electrons_eV": 3.83, "least_unscreened_plasma_energy_over_polarisations_eV": 3.35, "polarisation_of_plasmon_and_onset": "along a", "lowest_plasmon_eV": 9.42, "interband_onset_eV": null, "reflectance_percent": {"450 nm": 59, "550 nm": 56, "633 nm": 57, "650 nm": 57}, "permittivity_at_633_nm": {"ε1": 1.0, "ε2": 26}, "interband_ε2": {"0.5 eV": 49, "0.75 eV": 38, "1 eV": 32, "1.25 eV": 34, "1.5 eV": 29, "2 eV": 25, "3 eV": 16, "5 eV": 6.8}, "colour_CIELAB": {"L*": 80, "a*": 1, "b*": -2, "C*": 2}, "sunlight_absorbed_by_an_opaque_piece_percent": 41, "daylight_through_a_10_nm_film_percent": 18, "width_of_hyperbolic_range_eV": 0.0, "absorption_of_a_small_sphere_in_water_um2_per_um3": {"400 to 700 nm": 12, "700 to 1350 nm": 4.3}, "mean_interband_ε2_from_800_to_2500_nm": 35}, "structure": {"cell": {"a": 7.684, "b": 8.044, "c": 3.934}, "sites": [["Sc", "2a", 0, 0, 0], ["Pd", "4e", 0.25, 0.25, 0], ["Pd", "4h", 0.2709, 0, 0.5], ["Pd", "4j", 0, 0.2388, 0.5], ["Ga", "2b", 0.5, 0, 0]], "relaxed_in": "r²SCAN", "starting_structure": "a calculated one from the Alexandria database"}, "ground_state": {"method": "r²SCAN", "program": "dft", "energy_above_hull_meV_per_atom": 21, "magnetic_order": "none"}, "notes_on_the_results": {"notes": ["The free electrons' plasma energy is 3.83 eV (4.1 along a, 3.3 along b and 4.0 along c). The plasmon is given for light polarised along a, where the crystal conducts best. That polarisation's ε₁ first rises through zero at 0.84 eV, but with an ε₂ of 36 that is too damped to count as a plasmon. The lowest zero that is sharp, or has little loss, is the plasmon at 9.42 eV.", "For light polarised along a, the ε₂ of the transitions between bands is already over 1 at 0.3 eV, the lowest energy that is looked at, so no onset is given. A clear window, in which it stays under 1 just above the plasmon, is looked for only where the plasmon lies under 5 eV.", "At 633 nm, by axis, ε is −4.2 + 26i along a, 3.4 + 28i along b and 3.8 + 24i along c. Depending on the polarisation, it reflects 61% along a, 57% along b and 54% along c, a contrast of 7 points.", "The absorption of a small sphere of it in water has no strong, clear peak between 0.5 and 5 eV, but rises to 77 μm² per μm³ by 5 eV. The sphere's plasmon needs ε₁ near −3.5 and a small ε₂.", "From 1.68 eV to 2.36 eV, ε₁ is negative for one polarisation and positive for another, and that is the widest of several such stretches. But to count as hyperbolic it has to be larger in size than ε₂ in both, and no such range is 0.05 eV wide. Within that stretch it comes nearest at 1.96 eV, where ε is −4.2 + 26i along a, 3.4 + 28i along b and 3.8 + 24i along c."]}, "run_times": {"this_property": ["r²SCAN single point with independent-particle optics (8 atoms, 512 k-points, 140 bands, k·p interpolation between the k-points): 3.2 min on 4 vCPUs (AMD EPYC)."]}}